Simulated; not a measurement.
{"film": "amorphous In–Ga–Zn oxide (In:Ga:Zn = 1:1:2)", "defect": "one added H", "method": "Plane-wave PAW DFT in VASP 6.6.1, with the potentials In_d, Ga_d_GW, Zn, O and H, at 450 eV, in a periodic amorphous cell of about 72 metal atoms, made self-consistent at the one k-point (¼, ¼, ¼). Each run begins with a rough one in PBEsol, which in a charged cell gives a BRMIX warning, as it starts from neutral atoms. Every run is a single point at a structure that r²SCAN relaxed in our DFT code, in a cell that a learned potential had quenched. A defect's structure is a minimum from a search about one site. It needn't be the lowest there, nor its charge the stable one. The cell has one defect for about 100 O, and a uniform background cancels any charge. Its O are matched to the perfect film's by the least movement, which also names any vacant site, and a distance from the defect is from the nearest of that site and its H. r²SCAN and LAK are meta-GGAs, and HSE06 is a screened hybrid. A quadrupole coupling, as NMR sees it, is C_Q = eQV_zz/h, where V_zz is the largest principal value in size of the electric field gradient at the nucleus, with the atoms at rest and no spin. η is that tensor's asymmetry, from 0 to 1, and near 1 the sign of C_Q means little. Q is 2.85783 for ²H, −25.58 for ¹⁷O, 772 for ¹¹⁵In, 107 for ⁷¹Ga and 122 for ⁶⁷Zn, in mb (Pyykkö, Mol. Phys. 116, 1328, 2018), the last good to 8%. The cores are frozen, so their polarisation is left out. The atoms described are any H, any hydroxyl's O, the nearest metal to any H on metal and, where electrons are trapped, the nearby metal or pair of metals whose spheres gain most s electrons in r²SCAN. Beside an H, those must also match the metals that hold the electrons in our DFT code. If that leaves no O or no metal, the most changed one is added, which is that within 4 Å whose 1s level the defect moves most, up or down. In, Ga and Zn count as bonded to O within 2.65, 2.35 and 2.5 Å, and to H within 2.45, 2.2 and 2.25, and H to O within 1.3.", "film's_making": "The film is modelled by 8 cubic, periodic and stoichiometric cells of 162 atoms, with no surface and no hydrogen of their own. A learned potential cooled each from a melt, at 30 K/ps from 1,900 to 700 K, at no pressure. Most compositions were cooled more slowly, but those like this one then tend to crystallise. r²SCAN relaxed the cells to zero pressure, though a cube keeps a shear stress of about 1 GPa, and aged them: it put a vacancy (neutral, and +2) or a proton at each O, or a hydride beside each metal atom, relaxed, undid that and relaxed again, and kept any form that was over 0.04 eV lower with no O–O or metal–metal bond. A wider search can still find lower ones. A sputtered or ALD film isn't made so, and its structure may differ.", "known_errors": "Against PySCF's r²SCAN with all electrons in 11 small molecules, the gradients at In, Ga and Zn were on average 10 to 12% too small with the usual potentials, and 2 to 4% with semicore ones, which free the next s and p shells. With either they were about 4% too small at O, and 3% too large at H. In four cells of amorphous InGaZnO₄, semicore potentials raised In's by 10%, Ga's by 9% and Zn's by 4%. No value here is corrected for that. In five defects' cells with the usual potentials, a cutoff of 600 eV or four k-points moved an element's in r²SCAN by under 1% on average. No larger cell was tried, and no second code has repeated a film.", "lab_check": "Against seven measured couplings of Zn, Ga and O in crystalline oxides and hydroxides, r²SCAN's median miss was 20%, which misses our bar of 15%, LAK's 20% and HSE06's 18%. r²SCAN's were 20 to 26% too small at three Ga, 43% at the one Zn, and up to 17% too large at three O. With semicore potentials, which we tried afterwards, its median miss was 18%. We found none at In or H, or in a film.", "series": "Quadrupole couplings: added H atoms in amorphous In–Ga–Zn oxide (In:Ga:Zn = 1:1:2)", "cell": {"name": "cell 8, site 121", "atoms_with_no_defect": "In18 Ga18 Zn36 O90", "side_Å": 12.73, "film's_density_g/cm³": 5.67}, "charge": "−1", "hydrogen_is": "a hydroxyl", "atoms_within_4_Å_of_the_defect_or_described_below,_by_their_numbers_in_this_cell,_xyz_in_Å": "H 162: 0.00 0.00 0.00; O 141: 0.11 0.73 0.70; O 121: -0.23 -1.29 -0.86; Zn 37: -1.97 0.67 0.80; In 16: 1.90 -0.07 1.45; Zn 53: -0.64 -0.14 -2.32; O 137: -2.05 0.99 -1.23; O 98: -1.76 -1.19 1.54; Zn 49: 1.54 -1.92 -0.99; O 83: 0.61 1.35 -2.49; Zn 38: 1.07 2.73 0.56; O 156: 2.55 1.57 0.02; In 2: -1.99 -2.29 -0.31; O 77: 3.04 -1.13 0.02; O 159: 1.22 -1.80 2.43; Zn 54: -0.54 -2.47 2.39; O 146: 2.14 -0.94 -2.66; In 9: 2.69 1.01 -2.09; O 97: -1.98 2.30 2.06; O 103: -0.50 3.63 -0.33; In 11: -0.95 2.80 -2.25; In 1: -0.02 2.63 3.07", "about_this_form": ["A wider search in r²SCAN has since found a lower form at this site and charge.", "In r²SCAN this form's highest filled level lies over the conduction edge or within 0.3 eV of it, so in a larger cell the band may take its electrons.", "Its H is bonded as at charge +1, and metals nearby trap the two further electrons. Except in Ga-rich films with no In, such forms nearly always lie over their site's form at +1 in HSE06, even with the Fermi level at the conduction edge."], "nuclei": [{"nucleus": "²H of atom 162", "is": "a hydroxyl's H", "neighbours_(and_how_many_O_each_metal_has)": "nearest O at 1.016 and 1.56 Å; its O has Zn at 2.08 Å (5 O), In at 2.10 Å (5 O), Zn at 2.22 Å (4 O)", "C_Q_MHz": {"r²SCAN": 0.16, "LAK": 0.156, "HSE06": 0.161}, "η": {"r²SCAN": 0.19, "LAK": 0.2, "HSE06": 0.19}}, {"nucleus": "¹⁷O of atom 141", "is": "a hydroxyl's O", "neighbours_(and_how_many_O_each_metal_has)": "Zn at 2.08 Å (5 O), In at 2.10 Å (5 O), Zn at 2.22 Å (4 O); H at 1.016 Å", "from_the_defect_Å": 1.02, "in_the_perfect_film": "Zn at 1.97 Å (4 O), Zn at 2.03 Å (4 O), In at 2.08 Å (5 O), In at 2.15 Å (5 O)", "moved_from_there_Å": 1.01, "in_the_perfect_film_in_r²SCAN": {"C_Q_MHz": -2.17, "η": 0.51}, "C_Q_MHz": {"r²SCAN": 5.2, "LAK": 5.14, "HSE06": 5.36}, "η": {"r²SCAN": 0.55, "LAK": 0.67, "HSE06": 0.49}}, {"nucleus": "¹¹⁵In of atom 1", "is": "a metal with a share of the trapped electrons", "neighbours": "O at 2.09, 2.23, 2.23 and 2.42 Å; nearest metal Zn at 2.74 Å", "from_the_defect_Å": 4.04, "in_the_perfect_film": "O at 2.04, 2.12, 2.15, 2.16 and 2.25 Å; nearest metal Zn at 3.03 Å", "moved_from_there_Å": 0.25, "s_electrons_gained_in_r²SCAN": 0.17, "in_the_perfect_film_in_r²SCAN": {"C_Q_MHz": 146, "η": 0.33}, "C_Q_MHz": {"r²SCAN": -172, "LAK": -187, "HSE06": -194}, "η": {"r²SCAN": 0.46, "LAK": 0.38, "HSE06": 0.44}}], "other_atoms_within_4_Å": {"columns": "the atom (and its neighbours), its distance from the defect in Å, C_Q in MHz in the perfect film in r²SCAN, the same here in r²SCAN, LAK and HSE06, and η here in r²SCAN", "rows": ["O 121 (InZn2) 1.56 -2.79 3.01 2.78 3.21 0.87", "Zn 37 (5 O, was 4 O) 2.23 18.1 -6.2 -6.4 -6.3 0.60", "In 16 (5 O) 2.39 242 83 82 88 0.74", "Zn 53 (4 O) 2.41 25.1 23.4 23.8 23.9 0.24", "O 137 (InGaZn2) 2.59 3.82 3.72 3.58 3.80 0.34", "O 98 (In2Zn2) 2.62 -2.49 -2.00 -1.92 -2.00 0.74", "Zn 49 (4 O) 2.66 19.2 23.2 23.6 23.4 0.50", "O 83 (In3Zn) 2.90 -1.76 -2.20 -2.06 -2.32 0.34", "Zn 38 (4 O) 2.99 43.3 20.6 19.9 -19.2 0.91", "O 156 (In2Zn2) 3.00 2.08 2.85 2.72 2.91 0.34", "In 2 (6 O) 3.05 139 145 143 152 0.25", "O 77 (InGaZn) 3.24 -4.68 -4.40 -4.20 -4.58 0.90", "O 159 (InZn2) 3.26 4.97 4.89 4.52 5.09 0.50", "Zn 54 (4 O) 3.48 -24.5 -23.5 -23.8 -24.9 0.62", "O 146 (InGaZn) 3.54 4.43 4.36 4.08 4.51 0.66", "In 9 (5 O) 3.56 154 -170 -167 -180 0.84", "O 97 (In2Zn2) 3.67 3.43 2.69 2.59 -2.83 1.00", "O 103 (In2Zn2) 3.68 -4.22 -3.68 -3.57 -3.89 0.81", "In 11 (6 O) 3.71 -129 128 127 134 0.71"]}, "run_times": ["r²SCAN ground state, with core levels and field gradients, in VASP, 2 runs (162 to 163 atoms): 422 to 724 s each on 16 vCPUs (AMD EPYC).", "LAK ground state, with core levels and field gradients, in VASP (163 atoms): 697 s on 16 vCPUs (AMD EPYC).", "HSE06 ground state, with core levels and field gradients, in VASP (163 atoms): 2,389 s on 16 vCPUs (AMD EPYC)."]}